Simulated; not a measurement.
{"material": "amorphous SiO₂/largely crystalline HfO₂ with an oxide layer of 75% Ca and 25% Sc", "family": "dipole layers between amorphous silica and largely crystalline hafnia", "design": {"dopant": "Ca", "codopant": "Sc", "share": 25}, "added_cations_1e14_per_cm2": {"Ca": 5.44, "Sc": 1.81}, "method": "Learned potentials made this structure. NEP89 quenched the two films, and PET-MAD relaxed them, and then, with every mass set to 25 u, melted the middle of the stack at 5000 K, held it at 3200 K for 4.5 ps, cooled it to 1400 K in 9 ps and then to 100 K, and relaxed it. r²SCAN at 500 eV (PAW, Γ point, dipole correction) then relaxed it for up to 12 steps, towards 0.12 eV/Å. Atoms tagged 0 stayed where the potentials put them, and those tagged 2 moved as one body. The undoped stacks' and crystalline oxides' values were calculated beforehand in the DFT code, with the same PAW files. A threshold shift is the vacuum step of a blank, which is the same stack with a layer of HfO₂, less this stack's.", "check_against_measurements": "This method missed its check: for six elements, differences between mean shifts were 0.32 V off, where 0.25 was allowed and predicting no change gives 0.44. That supports a large change's direction, and not its size. The other quantities are unchecked. No measured shift was compared for Ca. Measured with Sc alone, in other stacks: −0.05 V for a whole film of its oxide, with fixed charge taken out (Adachi et al., ECS Transactions 11(4), 157, 2007).", "limits": "There is no silicon channel, gate metal or fixed charge, and the layer was put at the interface by hand. The potentials have no explicit long-range electrostatics. PET-MAD's energies favour large dipoles more than r²SCAN's do, so it probably exaggerates differences between layers. The slab's free faces can set its gap. The melt's height is fixed by an assumed volume for each oxide, which the added thickness mostly repeats.", "note": "This is one small glass. Its step scatters from glass to glass by 0.6 to 1.2 V, depending on the layer, so only the mean of many is a prediction. A state's shares are as the DFT code divides it among the atoms, and another division would give other shares.", "zero_of_the_shifts": "The blank only adds HfO₂ to HfO₂, which should shift nothing, yet its vacuum step lies 0.26 ± 0.05 V from that of the stack with no layer, for an unknown cause. So the zero of these shifts is unsure by about that much, and those from the blank were mostly more negative than the measured ones.", "threshold_shift_of_all_cells_V": {"mean": -0.64, "standard_error": 0.078, "cells": 128, "mean_from_the_stack_with_no_layer": -0.376}, "r2SCAN": {"vacuum_step_hafnia_less_silica_eV": 0.014, "slab_gap_eV": 3.761, "highest_filled_state_shares": {"O": 0.95, "Si": 0.0, "Hf": 0.05, "Ca": 0.0, "Sc": 0.0}, "lowest_empty_state_shares": {"O": 0.65, "Si": 0.27, "Hf": 0.02, "Ca": 0.06, "Sc": 0.01}, "threshold_shift_V": -1.709, "largest_force_left_eV_per_angstrom": 0.094, "dopants": {"Ca": {"effective_coordination_number": 4.85, "oxygen_bond_angstrom": 2.311, "share_of_its_oxygens_on_Si": 0.32, "share_of_its_oxygens_on_Hf": 0.75}, "Sc": {"effective_coordination_number": 4.21, "oxygen_bond_angstrom": 2.023, "share_of_its_oxygens_on_Si": 0.25, "share_of_its_oxygens_on_Hf": 0.75}}, "Si_O_Si_bridges": 44, "oxygens_on_one_Si": 9, "O_O_bonds": 0}, "structure_from_the_learned_potentials": {"cell_angstrom": [10.5, 10.5, 29.0], "elements": "O O O O O Si Si O O O O O O O Si O O Si O O O Si Si Si Si O O Si O O O Si O Si O O O O O O O Si O O O Si O Si O O Si Si O O Si O Si O O Si Si O O O Si O Si O O Si O Si O O O O Hf Hf O Hf Hf O O O O O O O O Hf O O Hf Hf O Hf O Hf Hf O O O Hf O Hf Hf O Hf O Hf O O O O Hf O Hf Hf O Hf O Hf O Hf O O O O O O O O O O O O O O O Hf Hf Hf O O O Ca O O O Ca Ca Ca Ca Ca O O Sc O Sc O O", "tags": "00010000110000011110000101110100111110010010011010111110110100111001111021121221221111122221212221111121122211212212122211121112221211222121211211111111111111111", "positions_angstrom": [[8.595, 2.858, 5.385], [7.49, 2.323, 7.695], [4.572, 2.184, 7.98], [5.667, 5.082, 13.153], [8.938, 7.068, 8.637], [7.246, 3.088, 6.286], [4.482, 1.883, 6.39], [7.182, 4.684, 6.569], [6.184, 3.597, 9.9], [2.122, 10.398, 10.34], [0.291, 10.341, 8.05], [3.583, 8.041, 5.933], [9.866, 8.601, 6.344], [5.073, 6.066, 6.497], [10.054, 2.414, 5.987], [1.163, 5.009, 12.944], [3.46, 4.583, 12.016], [4.7, 3.084, 9.397], [0.496, 0.434, 12.117], [5.875, 2.416, 5.706], [7.478, 7.368, 6.535], [3.532, 6.531, 6.537], [8.811, 2.454, 8.617], [5.6, 8.795, 11.316], [6.568, 6.095, 7.072], [8.759, 3.698, 9.615], [1.807, 8.089, 10.262], [1.604, 1.562, 12.52], [2.935, 6.519, 8.058], [3.783, 4.439, 9.445], [10.207, 0.818, 5.649], [3.209, 9.513, 6.521], [4.971, 2.525, 12.95], [5.951, 6.633, 13.613], [5.44, 6.851, 15.075], [0.971, 8.564, 12.461], [8.957, 1.127, 9.568], [2.65, 5.409, 5.724], [6.499, 6.269, 8.693], [4.358, 1.888, 10.484], [4.184, 0.282, 6.145], [2.167, 3.931, 6.265], [1.521, 5.318, 10.358], [8.343, 9.506, 8.162], [10.048, 2.59, 7.597], [7.603, 6.872, 9.716], [1.573, 2.78, 11.411], [9.527, 10.202, 9.059], [7.761, 5.7, 10.812], [0.786, 3.398, 5.561], [4.412, 4.048, 13.271], [0.939, 9.508, 11.134], [9.945, 9.416, 10.408], [4.331, 8.726, 10.331], [1.864, 4.341, 11.671], [2.064, 4.099, 7.899], [2.901, 9.127, 9.666], [3.087, 0.84, 12.583], [1.741, 9.798, 5.925], [7.562, 4.054, 10.68], [8.673, 8.107, 7.367], [3.147, 9.31, 8.123], [5.223, 7.705, 12.506], [8.9, 9.103, 14.051], [8.505, 7.62, 14.528], [3.262, 2.797, 5.86], [2.335, 5.307, 8.97], [6.958, 8.233, 10.53], [8.044, 7.163, 16.026], [4.53, 1.278, 11.962], [8.133, 4.63, 17.367], [0.245, 10.005, 6.46], [3.95, 2.802, 23.548], [5.213, 2.79, 20.043], [0.037, 4.619, 18.139], [1.509, 2.802, 23.609], [0.723, 8.532, 14.417], [2.658, 4.551, 23.183], [9.158, 8.051, 21.594], [4.045, 7.963, 19.365], [0.07, 6.3, 22.084], [9.199, 9.806, 23.545], [5.078, 1.445, 17.738], [2.803, 3.202, 19.259], [7.542, 6.897, 13.438], [5.149, 6.349, 19.987], [7.811, 9.526, 19.138], [9.198, 2.805, 23.547], [6.757, 2.803, 23.602], [2.657, 1.051, 23.182], [6.438, 1.054, 21.784], [7.835, 2.827, 19.267], [7.904, 4.553, 23.176], [4.312, 4.531, 19.427], [1.508, 9.799, 23.607], [0.071, 2.803, 22.078], [9.161, 1.059, 21.591], [1.136, 2.566, 18.382], [3.996, 1.27, 19.388], [10.178, 7.534, 17.709], [2.234, 0.845, 18.599], [0.774, 10.095, 15.6], [2.657, 8.05, 23.184], [1.226, 2.233, 13.936], [1.397, 4.188, 14.884], [5.32, 6.303, 22.074], [6.434, 4.554, 21.785], [7.905, 8.052, 23.176], [7.699, 1.04, 17.488], [8.813, 0.93, 19.195], [3.91, 1.054, 21.597], [6.766, 3.11, 15.451], [6.758, 6.304, 23.6], [3.951, 9.806, 23.554], [1.223, 6.363, 18.443], [3.909, 8.057, 21.597], [9.057, 8.031, 19.512], [7.907, 1.054, 23.174], [1.186, 1.052, 21.793], [0.073, 9.801, 22.078], [1.281, 5.721, 16.279], [8.916, 4.497, 19.418], [4.924, 8.007, 17.622], [5.32, 2.803, 22.075], [10.214, 1.17, 17.722], [10.005, 6.918, 14.633], [10.328, 2.748, 19.933], [1.184, 4.554, 21.797], [1.51, 6.3, 23.615], [3.953, 6.303, 23.551], [2.153, 8.149, 18.832], [6.758, 9.804, 23.602], [7.976, 6.344, 19.343], [3.138, 5.866, 18.419], [9.155, 4.559, 21.592], [3.906, 4.557, 21.594], [9.199, 6.302, 23.556], [2.437, 7.667, 14.499], [1.186, 8.047, 21.796], [9.571, 5.695, 16.427], [5.319, 9.804, 22.079], [6.659, 2.799, 17.377], [9.763, 4.244, 15.031], [6.436, 8.054, 21.785], [7.808, 3.307, 12.075], [6.156, 9.949, 17.666], [8.974, 1.572, 14.27], [4.8, 9.852, 19.778], [5.59, 10.4, 11.89], [2.721, 7.084, 12.336], [8.708, 0.316, 12.537], [6.497, 6.325, 17.476], [3.571, 6.592, 16.108], [0.936, 9.725, 17.9], [5.405, 4.392, 17.802], [0.028, 6.353, 20.04], [10.462, 1.406, 15.571], [10.245, 9.788, 19.882], [8.11, 3.319, 14.106], [3.467, 4.283, 14.576], [1.277, 2.829, 16.381]]}, "structure_after_r2SCAN": {"cell_angstrom": [10.5, 10.5, 29.0], "elements": "O O O O O Si Si O O O O O O O Si O O Si O O O Si Si Si Si O O Si O O O Si O Si O O O O O O O Si O O O Si O Si O O Si Si O O Si O Si O O Si Si O O O Si O Si O O Si O Si O O O O Hf Hf O Hf Hf O O O O O O O O Hf O O Hf Hf O Hf O Hf Hf O O O Hf O Hf Hf O Hf O Hf O O O O Hf O Hf Hf O Hf O Hf O Hf O O O O O O O O O O O O O O O Hf Hf Hf O O O Ca O O O Ca Ca Ca Ca Ca O O Sc O Sc O O", "tags": "00010000110000011110000101110100111110010010011010111110110100111001111021121221221111122221212221111121122211212212122211121112221211222121211211111111111111111", "positions_angstrom": [[8.595, 2.858, 5.385], [7.49, 2.323, 7.695], [4.572, 2.184, 7.98], [5.776, 5.143, 13.09], [8.938, 7.068, 8.637], [7.246, 3.088, 6.286], [4.482, 1.883, 6.39], [7.182, 4.684, 6.569], [6.194, 3.624, 9.88], [2.153, 10.471, 10.3], [0.291, 10.341, 8.05], [3.583, 8.041, 5.933], [9.866, 8.601, 6.344], [5.073, 6.066, 6.497], [10.054, 2.414, 5.987], [1.276, 5.123, 12.921], [3.557, 4.646, 11.971], [4.713, 3.095, 9.391], [0.527, 0.56, 12.052], [5.875, 2.416, 5.706], [7.478, 7.368, 6.535], [3.532, 6.531, 6.537], [8.811, 2.454, 8.617], [5.644, 8.846, 11.293], [6.568, 6.095, 7.072], [8.764, 3.714, 9.588], [1.83, 8.152, 10.28], [1.658, 1.654, 12.488], [2.935, 6.519, 8.058], [3.787, 4.439, 9.424], [10.207, 0.818, 5.649], [3.209, 9.513, 6.521], [5.031, 2.583, 12.92], [6.046, 6.693, 13.562], [5.529, 6.916, 15.018], [1.095, 8.726, 12.49], [8.947, 1.127, 9.557], [2.65, 5.409, 5.724], [6.499, 6.269, 8.693], [4.398, 1.9, 10.472], [4.184, 0.282, 6.145], [2.167, 3.931, 6.265], [1.548, 5.376, 10.354], [8.343, 9.506, 8.162], [10.048, 2.59, 7.597], [7.606, 6.876, 9.714], [1.661, 2.866, 11.375], [9.527, 10.202, 9.059], [7.769, 5.704, 10.806], [0.786, 3.398, 5.561], [4.51, 4.122, 13.229], [0.977, 9.603, 11.129], [9.976, 9.452, 10.416], [4.364, 8.8, 10.323], [1.956, 4.419, 11.66], [2.064, 4.099, 7.899], [2.924, 9.178, 9.675], [3.128, 0.9, 12.568], [1.741, 9.798, 5.925], [7.574, 4.061, 10.666], [8.673, 8.107, 7.367], [3.147, 9.31, 8.123], [5.28, 7.752, 12.472], [8.98, 9.212, 13.98], [8.591, 7.73, 14.448], [3.262, 2.797, 5.86], [2.335, 5.307, 8.97], [6.979, 8.254, 10.488], [8.124, 7.292, 15.944], [4.58, 1.322, 11.96], [8.205, 4.795, 17.31], [0.245, 10.005, 6.46], [4.037, 3.018, 23.465], [5.311, 3.0, 19.946], [0.115, 4.808, 18.062], [1.596, 3.017, 23.526], [0.812, 8.646, 14.432], [2.745, 4.766, 23.1], [9.245, 8.266, 21.512], [4.128, 8.163, 19.29], [0.156, 6.516, 22.002], [9.286, 10.021, 23.462], [5.142, 1.642, 17.655], [2.888, 3.408, 19.194], [7.629, 6.988, 13.364], [5.252, 6.557, 19.897], [7.895, 9.711, 19.049], [9.285, 3.02, 23.464], [6.844, 3.018, 23.519], [2.744, 1.266, 23.099], [6.525, 1.269, 21.701], [7.918, 3.022, 19.222], [7.991, 4.768, 23.093], [4.398, 4.738, 19.361], [1.595, 10.014, 23.524], [0.158, 3.018, 21.996], [9.248, 1.274, 21.508], [1.23, 2.757, 18.336], [4.077, 1.479, 19.317], [10.265, 7.72, 17.597], [2.309, 1.044, 18.553], [0.85, 10.246, 15.549], [2.744, 8.265, 23.102], [1.295, 2.351, 13.889], [1.504, 4.312, 14.864], [5.406, 6.518, 21.992], [6.521, 4.769, 21.702], [7.992, 8.267, 23.094], [7.77, 1.246, 17.438], [8.889, 1.123, 19.136], [3.997, 1.269, 21.514], [6.846, 3.268, 15.402], [6.845, 6.519, 23.517], [4.038, 10.021, 23.471], [1.299, 6.568, 18.354], [3.996, 8.272, 21.515], [9.15, 8.235, 19.434], [7.994, 1.269, 23.091], [1.273, 1.267, 21.71], [0.16, 10.016, 21.995], [1.383, 5.861, 16.208], [9.008, 4.68, 19.361], [5.021, 8.195, 17.55], [5.407, 3.018, 21.993], [10.289, 1.373, 17.659], [10.086, 7.022, 14.552], [10.41, 2.963, 19.862], [1.271, 4.769, 21.714], [1.597, 6.516, 23.532], [4.04, 6.518, 23.468], [2.244, 8.353, 18.719], [6.845, 10.019, 23.52], [8.088, 6.541, 19.269], [3.213, 6.078, 18.382], [9.242, 4.774, 21.509], [3.993, 4.772, 21.512], [9.286, 6.517, 23.473], [2.526, 7.787, 14.5], [1.273, 8.262, 21.713], [9.649, 5.83, 16.365], [5.406, 10.019, 21.996], [6.72, 2.993, 17.343], [9.863, 4.348, 14.994], [6.522, 8.269, 21.703], [7.844, 3.28, 12.034], [6.228, 10.149, 17.576], [9.044, 1.694, 14.254], [4.88, 10.057, 19.681], [5.639, 10.448, 11.879], [2.772, 7.169, 12.368], [8.741, 0.467, 12.526], [6.601, 6.518, 17.454], [3.694, 6.721, 16.108], [1.031, 9.931, 17.842], [5.464, 4.613, 17.707], [0.132, 6.564, 19.953], [10.542, 1.558, 15.549], [10.324, 9.997, 19.793], [8.2, 3.439, 14.077], [3.57, 4.383, 14.525], [1.406, 2.964, 16.333]]}, "run_times": ["melt and quench of 2 cells with the learned potential PET-MAD, 64 runs (161 atoms): 2,062 to 7,058 s each on 4 vCPUs (AMD EPYC, Intel Xeon).", "r²SCAN relaxation, 128 runs (161 atoms): 92 to 856 s each on 16 vCPUs (AMD EPYC, Intel Xeon).", "HSE06 single point, 4 runs (161 atoms): 427 to 442 s each on 16 vCPUs (AMD EPYC)."]}